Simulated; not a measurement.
{"material": "amorphous Al₀.₅Ti₀.₅O₁.₅N₀.₁₇ on monolayer WSe₂", "family": "amorphous insulators on monolayer channels", "design": {"channel": "WSe2", "host": "Al", "guest": "Ti", "share": 0.5, "nitrogen": 0.1}, "what": "one cell of amorphous Al₀.₅Ti₀.₅O₁.₅N₀.₁₇", "formula": "Al21Ti21N7O63", "method": "Quenched from the melt with the learned potential PET-MAD, which also gave the vibrations, and relaxed with its cell in r²SCAN (our DFT code). The gap with vibrations is from one snapshot, so its difference from the gap at rest is noisy. A gap is at Γ. It passes over one filled level for every 20 anions, and up to as many empty ones that are spread over fewer than ten atoms. The optical permittivity is from r²SCAN in VASP.", "check_against_measurements": {"summary": "This method failed its check, against 20 barriers for holes by photoemission on MoS₂ and WS₂ of one or more layers. A change of insulator was 1.31 eV off (root mean square), where 0.5 was allowed and predicting no change gives 1.28. The values were 1.0 eV off, and the worst, one each of TiO₂ and ZnO, 2.5 eV. Three changes of channel on silica were 0.95 eV off, against 0.57. Six conduction edges by internal photoemission were from 0.4 eV too low to 1.4 eV too high. These figures are from before hydrogen was tethered to the anions in the melt. The channel's gap, which the barrier for electrons subtracts, is unchecked, as are the density, the permittivity and the bonds.", "properties": {}}, "caveats": ["By our own rule, a cell is partly crystallised if its cations' strongest Bragg peak is over half a perfect crystal's. Glassy ones have 0.15 to 0.4 of it, and some lie between.", "The hybrid's gaps of these glasses can miss those of real films by about 2 eV either way. Silica's is 9.9 eV against a measured 8.9 (Afanas'ev and Stesmans, 2000)."], "quench_ps": 14.4, "partly_crystallised": false, "density_g_cm3": 3.284, "optical_permittivity_zz": 4.012, "gap_ev": {"r2scan": 3.309, "hse06": 4.448, "dielectric_dependent_pbe0": 5.21, "dielectric_dependent_pbe0_with_vibrations": 5.158}, "cations": {"Al": {"anions_around": 4.524, "median_bond_angstrom": 1.807}, "Ti": {"anions_around": 5.286, "median_bond_angstrom": 1.958}}, "largest_force_left_ev_angstrom": 0.037, "structure_from_learned_potential": {"lattice_angstrom": [[11.051, 0.0, 0.0], [0.0, 11.051, 0.0], [0.0, 0.0, 11.051]], "sites_fractional": [["Al", 0.0446, 0.125, 0.5038], ["O", 0.8908, 0.6209, 0.3409], ["Ti", 0.0313, 0.5837, 0.0306], ["O", 0.1271, 0.3881, 0.3145], ["Ti", 0.6671, 0.1646, 0.0522], ["Al", 0.0557, 0.0111, 0.2441], ["Al", 0.4243, 0.3245, 0.4216], ["O", 0.695, 0.0049, 0.8128], ["O", 0.7978, 0.7723, 0.8997], ["N", 0.7074, 0.5379, 0.1471], ["O", 0.0013, 0.0127, 0.9496], ["Ti", 0.6626, 0.1454, 0.5324], ["Ti", 0.3529, 0.2308, 0.9457], ["O", 0.5777, 0.4465, 0.6911], ["O", 0.0457, 0.7401, 0.9365], ["O", 0.1813, 0.1936, 0.879], ["O", 0.881, 0.7876, 0.5053], ["Ti", 0.4189, 0.1096, 0.22], ["O", 0.3135, 0.7961, 0.0787], ["Al", 0.5141, 0.8212, 0.6257], ["O", 0.91, 0.6683, 0.1236], ["O", 0.0776, 0.1744, 0.1495], ["Al", 0.4402, 0.85, 0.3238], ["Al", 0.9262, 0.7077, 0.8231], ["O", 0.6924, 0.9915, 0.0444], ["O", 0.2858, 0.0247, 0.5727], ["O", 0.3696, 0.3802, 0.8509], ["O", 0.8333, 0.3707, 0.3272], ["O", 0.3006, 0.6362, 0.4838], ["O", 0.1369, 0.8434, 0.5391], ["Ti", 0.128, 0.0894, 0.0096], ["Ti", 0.5411, 0.08, 0.7942], ["O", 0.1779, 0.6193, 0.7226], ["O", 0.3583, 0.7992, 0.669], ["O", 0.9024, 0.5598, 0.917], ["Al", 0.983, 0.8708, 0.59], ["Al", 0.0681, 0.8867, 0.8791], ["O", 0.9412, 0.0093, 0.5313], ["Ti", 0.242, 0.0735, 0.7368], ["O", 0.8012, 0.5065, 0.5266], ["N", 0.7637, 0.8574, 0.2846], ["O", 0.1512, 0.9533, 0.1251], ["Ti", 0.2385, 0.7242, 0.6094], ["Al", 0.6629, 0.4345, 0.5564], ["O", 0.5236, 0.1845, 0.9421], ["O", 0.9729, 0.3626, 0.637], ["Al", 0.856, 0.2055, 0.296], ["Al", 0.6572, 0.8893, 0.1637], ["Ti", 0.8077, 0.9685, 0.4056], ["Ti", 0.6609, 0.875, 0.8954], ["O", 0.0625, 0.5593, 0.4968], ["Al", 0.8959, 0.7607, 0.2595], ["N", 0.2221, 0.953, 0.8648], ["O", 0.9116, 0.0527, 0.2845], ["Ti", 0.3445, 0.932, 0.9886], ["Ti", 0.1906, 0.7849, 0.1927], ["Al", 0.8805, 0.3567, 0.4967], ["O", 0.2543, 0.3531, 0.0834], ["Al", 0.1172, 0.3301, 0.1655], ["O", 0.7424, 0.2944, 0.5514], ["O", 0.4888, 0.8703, 0.4737], ["O", 0.5083, 0.1676, 0.4744], ["O", 0.3996, 0.5986, 0.8049], ["O", 0.3482, 0.4657, 0.3633], ["N", 0.3306, 0.0953, 0.0624], ["O", 0.3668, 0.011, 0.3601], ["O", 0.104, 0.1553, 0.6556], ["O", 0.2754, 0.8202, 0.3307], ["N", 0.177, 0.6076, 0.2011], ["O", 0.9315, 0.6222, 0.684], ["O", 0.1494, 0.4098, 0.7623], ["O", 0.129, 0.0534, 0.3834], ["O", 0.5091, 0.9311, 0.2062], ["O", 0.5986, 0.7738, 0.7574], ["Ti", 0.8517, 0.5016, 0.2247], ["O", 0.9866, 0.8466, 0.7459], ["O", 0.7215, 0.3, 0.9544], ["Ti", 0.1891, 0.5277, 0.3575], ["Ti", 0.4545, 0.3173, 0.7134], ["O", 0.504, 0.9865, 0.6589], ["O", 0.5341, 0.6507, 0.5733], ["O", 0.5517, 0.4371, 0.44], ["Ti", 0.4599, 0.588, 0.4353], ["O", 0.4907, 0.9335, 0.9091], ["O", 0.6454, 0.5733, 0.8964], ["O", 0.6315, 0.7526, 0.073], ["O", 0.5007, 0.6875, 0.3022], ["O", 0.1931, 0.5496, 0.9669], ["O", 0.374, 0.3367, 0.5782], ["O", 0.8217, 0.2133, 0.1317], ["Al", 0.2878, 0.5137, 0.0952], ["Al", 0.8975, 0.6314, 0.5035], ["O", 0.9605, 0.2642, 0.8823], ["O", 0.5906, 0.2073, 0.6967], ["Ti", 0.8719, 0.318, 0.0026], ["N", 0.9798, 0.429, 0.1088], ["Al", 0.5572, 0.6241, 0.1557], ["O", 0.3701, 0.2398, 0.2972], ["Al", 0.2289, 0.9454, 0.4383], ["Al", 0.0624, 0.2747, 0.7611], ["Ti", 0.7541, 0.626, 0.0031], ["Al", 0.4373, 0.0259, 0.5125], ["N", 0.3764, 0.1602, 0.7768], ["O", 0.0355, 0.8388, 0.2686], ["O", 0.7353, 0.1326, 0.3783], ["O", 0.4362, 0.5493, 0.0996], ["Al", 0.2628, 0.5115, 0.8263], ["O", 0.9631, 0.2362, 0.431], ["O", 0.5697, 0.1746, 0.178], ["Ti", 0.5493, 0.6038, 0.7631], ["Ti", 0.052, 0.5108, 0.6575], ["O", 0.7032, 0.9883, 0.5394]]}, "structure_after_r2scan": {"lattice_angstrom": [[11.181, 0.194, 0.027], [0.194, 11.168, -0.152], [0.027, -0.152, 10.849]], "sites_fractional": [["Al", 0.0406, 0.1225, 0.5066], ["O", 0.8917, 0.6168, 0.3413], ["Ti", 0.0273, 0.5858, 0.0222], ["O", 0.1248, 0.3937, 0.3123], ["Ti", 0.6649, 0.1594, 0.057], ["Al", 0.0524, 0.9849, 0.257], ["Al", 0.4249, 0.3225, 0.4237], ["O", 0.6924, 0.0009, 0.8107], ["O", 0.7959, 0.7737, 0.8989], ["N", 0.7104, 0.5384, 0.1418], ["O", 0.0041, 0.0179, 0.9515], ["Ti", 0.6632, 0.1536, 0.5319], ["Ti", 0.3462, 0.2329, 0.9516], ["O", 0.5743, 0.4446, 0.6917], ["O", 0.046, 0.7475, 0.9396], ["O", 0.1819, 0.1963, 0.8838], ["O", 0.8881, 0.7906, 0.4983], ["Ti", 0.4178, 0.1063, 0.2231], ["O", 0.3129, 0.7964, 0.0737], ["Al", 0.5093, 0.8194, 0.6276], ["O", 0.9063, 0.667, 0.1218], ["O", 0.0616, 0.1996, 0.1294], ["Al", 0.4416, 0.8464, 0.3222], ["Al", 0.9285, 0.7181, 0.8222], ["O", 0.6891, 0.9865, 0.0459], ["O", 0.2906, 0.0233, 0.5778], ["O", 0.3673, 0.3815, 0.8558], ["O", 0.8374, 0.3697, 0.3227], ["O", 0.3017, 0.6378, 0.4826], ["O", 0.1407, 0.8469, 0.5403], ["Ti", 0.1271, 0.0913, 0.0169], ["Ti", 0.5392, 0.0824, 0.7973], ["O", 0.1778, 0.619, 0.7231], ["O", 0.3572, 0.797, 0.6708], ["O", 0.9102, 0.5712, 0.9039], ["Al", 0.9863, 0.8726, 0.5873], ["Al", 0.0713, 0.8898, 0.8804], ["O", 0.9394, 0.011, 0.5351], ["Ti", 0.243, 0.0781, 0.7412], ["O", 0.7968, 0.5114, 0.5268], ["N", 0.7651, 0.8585, 0.2853], ["O", 0.1505, 0.9587, 0.1329], ["Ti", 0.2377, 0.7251, 0.6125], ["Al", 0.6613, 0.4398, 0.5551], ["O", 0.5219, 0.186, 0.9477], ["O", 0.9755, 0.3711, 0.6329], ["Al", 0.8602, 0.2013, 0.297], ["Al", 0.6563, 0.8856, 0.1639], ["Ti", 0.8072, 0.9716, 0.4063], ["Ti", 0.6585, 0.8755, 0.8925], ["O", 0.0657, 0.5636, 0.4967], ["Al", 0.896, 0.7554, 0.2646], ["N", 0.223, 0.9543, 0.8642], ["O", 0.9148, 0.047, 0.2844], ["Ti", 0.3444, 0.933, 0.9868], ["Ti", 0.1969, 0.7792, 0.1902], ["Al", 0.8787, 0.3597, 0.4956], ["O", 0.2568, 0.3566, 0.0831], ["Al", 0.1146, 0.3433, 0.1578], ["O", 0.7429, 0.3004, 0.5524], ["O", 0.4922, 0.8675, 0.4735], ["O", 0.5079, 0.1666, 0.4753], ["O", 0.397, 0.5956, 0.8056], ["O", 0.3492, 0.4619, 0.364], ["N", 0.3277, 0.0958, 0.0639], ["O", 0.3681, 0.0102, 0.3628], ["O", 0.1053, 0.158, 0.6549], ["O", 0.2797, 0.8211, 0.3302], ["N", 0.1868, 0.608, 0.2061], ["O", 0.9317, 0.6322, 0.678], ["O", 0.1492, 0.4119, 0.7609], ["O", 0.1274, 0.045, 0.3878], ["O", 0.5075, 0.926, 0.2045], ["O", 0.5946, 0.77, 0.7571], ["Ti", 0.8525, 0.4996, 0.2207], ["O", 0.9894, 0.8503, 0.7459], ["O", 0.7281, 0.2889, 0.96], ["Ti", 0.1907, 0.5276, 0.3599], ["Ti", 0.455, 0.3185, 0.7179], ["O", 0.5025, 0.9832, 0.6628], ["O", 0.5322, 0.6439, 0.5715], ["O", 0.5505, 0.4317, 0.4378], ["Ti", 0.4581, 0.5835, 0.4304], ["O", 0.4898, 0.9367, 0.9104], ["O", 0.6494, 0.5739, 0.8912], ["O", 0.631, 0.7488, 0.0727], ["O", 0.5001, 0.6836, 0.2994], ["O", 0.1926, 0.5513, 0.9683], ["O", 0.3733, 0.34, 0.5823], ["O", 0.8162, 0.1983, 0.137], ["Al", 0.2922, 0.5142, 0.0931], ["Al", 0.8937, 0.6337, 0.5063], ["O", 0.9566, 0.2651, 0.8709], ["O", 0.59, 0.2059, 0.6996], ["Ti", 0.8778, 0.2961, 0.009], ["N", 0.9753, 0.4329, 0.0976], ["Al", 0.5581, 0.6207, 0.1486], ["O", 0.3646, 0.2366, 0.3014], ["Al", 0.2355, 0.9455, 0.4429], ["Al", 0.0624, 0.2819, 0.7567], ["Ti", 0.757, 0.6266, 0.9976], ["Al", 0.442, 0.0257, 0.5149], ["N", 0.3763, 0.1617, 0.7797], ["O", 0.037, 0.8251, 0.2674], ["O", 0.7383, 0.1345, 0.3769], ["O", 0.4386, 0.5469, 0.0938], ["Al", 0.2622, 0.5117, 0.8243], ["O", 0.9602, 0.2326, 0.4325], ["O", 0.5672, 0.1675, 0.186], ["Ti", 0.5453, 0.6025, 0.7622], ["Ti", 0.0529, 0.5152, 0.6574], ["O", 0.7013, 0.997, 0.5402]]}, "run_times": ["r²SCAN and HSE06 on the channel in our DFT code, 2 runs (3 to 12 atoms): 24 to 45 s each on 16 vCPUs (AMD EPYC, Intel Xeon).", "melt, quench and vibrations of the glass with PET-MAD, 6 runs (112 atoms): 2,227 to 2,305 s each on 4 vCPUs (AMD EPYC).", "r²SCAN relaxation of the glass in our DFT code, 6 runs (112 atoms): 220 to 938 s each on 16 vCPUs (AMD EPYC).", "levels of the glass in our DFT code, once with HSE06 and twice with dielectric-dependent PBE0, 6 runs (112 atoms): 280 to 652 s each on 16 vCPUs (AMD EPYC).", "melt and quench of the film with PET-MAD, 16 runs (145 atoms): 2,297 to 2,906 s each on 4 vCPUs (AMD EPYC, Intel Xeon).", "relaxation of the sheet on the film with PET-MAD and D3, 16 runs (181 atoms): 449 to 1,106 s each on 4 vCPUs (AMD EPYC, Intel Xeon).", "r²SCAN+rVV10 relaxation of the stack in our DFT code, 16 runs (181 atoms): 94 to 203 s each on 16 vCPUs (AMD EPYC, Intel Xeon)."]}